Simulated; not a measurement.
{"series": "A molecule breaks one of a surface atom's bonds (the etchant: ClF₃; the proton's relay: none; the surface: amorphous SiO₂ with 4.1 OH per nm²; the site: 1; the atom's end groups at first: F; the kind of bond: one to the solid; the earlier steps' gas: HF)", "what_changes": "the number of earlier steps on that atom", "about": "These values are gathered from the members' own records, and the series may have further members that aren't given here. A pair of members is compared in the methods that have both. The methods disagree on it if two put it in opposite orders, each by more than any stated margin, and it's otherwise too close to tell if one is within that margin. Signs are counted likewise. A percentage is null where the mean size is within the margin. Agreement between methods doesn't show that they're right.", "quantities": [{"quantity": "the barrier from the lowest earlier minimum on the surface to the saddle, in eV", "methods_and_checks": ["Plane-wave PAW DFT on slabs in VASP 6.6.1, with no zero-point terms. A learned potential proposed the structures, r²SCAN+rVV10 converged them, and any other method is a single point on those. Where 17 saddles from the same search were set against experiments, mostly for small molecules on silicon and metals, r²SCAN+rVV10's energy from the gas was off by 0.38 eV on average (70% of their mean size), and too low in 16. Against seven measured activation energies of eliminations from silanes, halodisilanes and germanes in the gas, r²SCAN+rVV10 with zero-point terms was off by 0.18 eV on average (8%), and missed our mark on the changes between like reactions (0.28 eV off, or about 100% of their mean size). On those molecules ωB97M-V (7%) and CCSD(T) (5%) met our marks. The highest step of one atom's removal didn't predict the measured activation energies of eight whole etches of Si and SiO₂, and missed our mark. Three of those, all by halogens or their atoms, had a stage for which no path to a stable product was found, and the other five were off by 0.8 eV on average (about 80%). These checks, and any counts of repeated searches, are from calculations in our DFT code, another code. The quickest 26 of 28 steps that were searched afresh in both codes had the same sort of outcome, though in one a search found only a part of the path. Their r²SCAN+rVV10 barriers and other energies differed by a mean 0.018 eV (under 2%), and by at most 0.05 eV but for two reaction energies (0.13 and 0.28 eV), whose searches probably found different products. The other 2 weren't compared. RPBE has no dispersion term, so can put a state that dispersion binds, as it does a large adsorbed molecule, far too high. The methods' agreement is therefore also counted without it. A value “on a cluster” is a hybrid's on the slab, corrected to the named method on a cluster that is cut from it, and so isn't independent of that hybrid's."], "members": [{"member": "0, (*O)₃SiF, bond to *O (a back bond)", "note": "Its own record lists a doubt. It counts from a form of the surface 0.14 eV below the prepared one.", "r²SCAN+rVV10": 0.84, "CCSD(T) on a cluster": 1.02, "HSE06-D3(BJ)": 1.01, "rev-vdW-DF2": 0.77, "RPBE": 0.93, "ωB97M-V on a cluster": 1.02}, {"member": "1, (*O)₂SiF₂, bond to *O (a back bond)", "note": "Its own record lists a doubt.", "r²SCAN+rVV10": 0.64, "HSE06-D3(BJ)": 0.65, "rev-vdW-DF2": 0.64, "RPBE": 0.84, "ωB97M-V on a cluster": 0.55}], "agreement": {"margin": 0.03, "all methods but CCSD(T) on a cluster and RPBE and ωB97M-V on a cluster": {"on_each_member's_sign": {"agree": 2, "disagree": 0}, "on_each_pair's_order": {"agree": 1, "disagree": 0}}, "all methods": {"on_each_member's_sign": {"agree": 2, "disagree": 0}, "on_each_pair's_order": {"agree": 1, "disagree": 0}}, "HSE06-D3(BJ) against r²SCAN+rVV10": {"on_each_member's_sign": {"agree": 2, "disagree": 0}, "on_each_pair's_order": {"agree": 1, "disagree": 0}, "mean_difference": 0.09, "mean_absolute_difference_as_percent_of_the_mean_size": 12.2, "mean_absolute_difference_in_changes_between_members_as_percent_of_their_mean_size": 80.0}, "rev-vdW-DF2 against r²SCAN+rVV10": {"on_each_member's_sign": {"agree": 2, "disagree": 0}, "on_each_pair's_order": {"agree": 1, "disagree": 0}, "mean_difference": -0.035, "mean_absolute_difference_as_percent_of_the_mean_size": 4.7, "mean_absolute_difference_in_changes_between_members_as_percent_of_their_mean_size": 35.0}, "RPBE against r²SCAN+rVV10": {"on_each_member's_sign": {"agree": 2, "disagree": 0}, "on_each_pair's_order": {"agree": 1, "disagree": 0}, "mean_difference": 0.145, "mean_absolute_difference_as_percent_of_the_mean_size": 19.6, "mean_absolute_difference_in_changes_between_members_as_percent_of_their_mean_size": 55.0}, "ωB97M-V on a cluster against r²SCAN+rVV10": {"on_each_member's_sign": {"agree": 2, "disagree": 0}, "on_each_pair's_order": {"agree": 1, "disagree": 0}, "mean_difference": 0.045, "mean_absolute_difference_as_percent_of_the_mean_size": 18.2, "mean_absolute_difference_in_changes_between_members_as_percent_of_their_mean_size": 135.0}}}, {"quantity": "the largest rise on the whole way from the reactants to the products, any desorption included, in eV", "methods_and_checks": ["Plane-wave PAW DFT on slabs in VASP 6.6.1, with no zero-point terms. A learned potential proposed the structures, r²SCAN+rVV10 converged them, and any other method is a single point on those. Where 17 saddles from the same search were set against experiments, mostly for small molecules on silicon and metals, r²SCAN+rVV10's energy from the gas was off by 0.38 eV on average (70% of their mean size), and too low in 16. Against seven measured activation energies of eliminations from silanes, halodisilanes and germanes in the gas, r²SCAN+rVV10 with zero-point terms was off by 0.18 eV on average (8%), and missed our mark on the changes between like reactions (0.28 eV off, or about 100% of their mean size). On those molecules ωB97M-V (7%) and CCSD(T) (5%) met our marks. The highest step of one atom's removal didn't predict the measured activation energies of eight whole etches of Si and SiO₂, and missed our mark. Three of those, all by halogens or their atoms, had a stage for which no path to a stable product was found, and the other five were off by 0.8 eV on average (about 80%). These checks, and any counts of repeated searches, are from calculations in our DFT code, another code. The quickest 26 of 28 steps that were searched afresh in both codes had the same sort of outcome, though in one a search found only a part of the path. Their r²SCAN+rVV10 barriers and other energies differed by a mean 0.018 eV (under 2%), and by at most 0.05 eV but for two reaction energies (0.13 and 0.28 eV), whose searches probably found different products. The other 2 weren't compared. RPBE has no dispersion term, so can put a state that dispersion binds, as it does a large adsorbed molecule, far too high. The methods' agreement is therefore also counted without it. A value “on a cluster” is a hybrid's on the slab, corrected to the named method on a cluster that is cut from it, and so isn't independent of that hybrid's."], "members": [{"member": "0, (*O)₃SiF, bond to *O (a back bond)", "note": "Its own record lists a doubt. It counts from a form of the surface 0.14 eV below the prepared one.", "r²SCAN+rVV10": 0.84, "CCSD(T) on a cluster": 1.02, "HSE06-D3(BJ)": 1.01, "rev-vdW-DF2": 0.77, "RPBE": 1.26, "ωB97M-V on a cluster": 1.02}, {"member": "1, (*O)₂SiF₂, bond to *O (a back bond)", "note": "Its own record lists a doubt.", "r²SCAN+rVV10": 0.64, "HSE06-D3(BJ)": 0.65, "rev-vdW-DF2": 0.64, "RPBE": 1.11, "ωB97M-V on a cluster": 0.55}], "agreement": {"margin": 0.03, "all methods but CCSD(T) on a cluster and RPBE and ωB97M-V on a cluster": {"on_each_member's_sign": {"agree": 2, "disagree": 0}, "on_each_pair's_order": {"agree": 1, "disagree": 0}}, "all methods": {"on_each_member's_sign": {"agree": 2, "disagree": 0}, "on_each_pair's_order": {"agree": 1, "disagree": 0}}, "HSE06-D3(BJ) against r²SCAN+rVV10": {"on_each_member's_sign": {"agree": 2, "disagree": 0}, "on_each_pair's_order": {"agree": 1, "disagree": 0}, "mean_difference": 0.09, "mean_absolute_difference_as_percent_of_the_mean_size": 12.2, "mean_absolute_difference_in_changes_between_members_as_percent_of_their_mean_size": 80.0}, "rev-vdW-DF2 against r²SCAN+rVV10": {"on_each_member's_sign": {"agree": 2, "disagree": 0}, "on_each_pair's_order": {"agree": 1, "disagree": 0}, "mean_difference": -0.035, "mean_absolute_difference_as_percent_of_the_mean_size": 4.7, "mean_absolute_difference_in_changes_between_members_as_percent_of_their_mean_size": 35.0}, "RPBE against r²SCAN+rVV10": {"on_each_member's_sign": {"agree": 2, "disagree": 0}, "on_each_pair's_order": {"agree": 1, "disagree": 0}, "mean_difference": 0.445, "mean_absolute_difference_as_percent_of_the_mean_size": 60.1, "mean_absolute_difference_in_changes_between_members_as_percent_of_their_mean_size": 25.0}, "ωB97M-V on a cluster against r²SCAN+rVV10": {"on_each_member's_sign": {"agree": 2, "disagree": 0}, "on_each_pair's_order": {"agree": 1, "disagree": 0}, "mean_difference": 0.045, "mean_absolute_difference_as_percent_of_the_mean_size": 18.2, "mean_absolute_difference_in_changes_between_members_as_percent_of_their_mean_size": 135.0}}}, {"quantity": "the saddle's energy from the gas, in eV", "methods_and_checks": ["Plane-wave PAW DFT on slabs in VASP 6.6.1, with no zero-point terms. A learned potential proposed the structures, r²SCAN+rVV10 converged them, and any other method is a single point on those. Where 17 saddles from the same search were set against experiments, mostly for small molecules on silicon and metals, r²SCAN+rVV10's energy from the gas was off by 0.38 eV on average (70% of their mean size), and too low in 16. Against seven measured activation energies of eliminations from silanes, halodisilanes and germanes in the gas, r²SCAN+rVV10 with zero-point terms was off by 0.18 eV on average (8%), and missed our mark on the changes between like reactions (0.28 eV off, or about 100% of their mean size). On those molecules ωB97M-V (7%) and CCSD(T) (5%) met our marks. The highest step of one atom's removal didn't predict the measured activation energies of eight whole etches of Si and SiO₂, and missed our mark. Three of those, all by halogens or their atoms, had a stage for which no path to a stable product was found, and the other five were off by 0.8 eV on average (about 80%). These checks, and any counts of repeated searches, are from calculations in our DFT code, another code. The quickest 26 of 28 steps that were searched afresh in both codes had the same sort of outcome, though in one a search found only a part of the path. Their r²SCAN+rVV10 barriers and other energies differed by a mean 0.018 eV (under 2%), and by at most 0.05 eV but for two reaction energies (0.13 and 0.28 eV), whose searches probably found different products. The other 2 weren't compared. RPBE has no dispersion term, so can put a state that dispersion binds, as it does a large adsorbed molecule, far too high. The methods' agreement is therefore also counted without it. A value “on a cluster” is a hybrid's on the slab, corrected to the named method on a cluster that is cut from it, and so isn't independent of that hybrid's."]}, {"quantity": "the adsorption energy, in eV", "methods_and_checks": ["Plane-wave PAW DFT on slabs in VASP 6.6.1, with no zero-point terms. A learned potential proposed the structures, r²SCAN+rVV10 converged them, and any other method is a single point on those. Where 17 saddles from the same search were set against experiments, mostly for small molecules on silicon and metals, r²SCAN+rVV10's energy from the gas was off by 0.38 eV on average (70% of their mean size), and too low in 16. Against seven measured activation energies of eliminations from silanes, halodisilanes and germanes in the gas, r²SCAN+rVV10 with zero-point terms was off by 0.18 eV on average (8%), and missed our mark on the changes between like reactions (0.28 eV off, or about 100% of their mean size). On those molecules ωB97M-V (7%) and CCSD(T) (5%) met our marks. The highest step of one atom's removal didn't predict the measured activation energies of eight whole etches of Si and SiO₂, and missed our mark. Three of those, all by halogens or their atoms, had a stage for which no path to a stable product was found, and the other five were off by 0.8 eV on average (about 80%). These checks, and any counts of repeated searches, are from calculations in our DFT code, another code. The quickest 26 of 28 steps that were searched afresh in both codes had the same sort of outcome, though in one a search found only a part of the path. Their r²SCAN+rVV10 barriers and other energies differed by a mean 0.018 eV (under 2%), and by at most 0.05 eV but for two reaction energies (0.13 and 0.28 eV), whose searches probably found different products. The other 2 weren't compared. RPBE has no dispersion term, so can put a state that dispersion binds, as it does a large adsorbed molecule, far too high. The methods' agreement is therefore also counted without it. A value “on a cluster” is a hybrid's on the slab, corrected to the named method on a cluster that is cut from it, and so isn't independent of that hybrid's."], "members": [{"member": "0, (*O)₃SiF, bond to *O (a back bond)", "note": "Its own record lists a doubt. It counts from a form of the surface 0.14 eV below the prepared one.", "r²SCAN+rVV10": -0.76, "CCSD(T) on a cluster": -0.58, "HSE06-D3(BJ)": -0.57, "rev-vdW-DF2": -0.66, "RPBE": 0.33, "ωB97M-V on a cluster": -0.57}, {"member": "1, (*O)₂SiF₂, bond to *O (a back bond)", "note": "Its own record lists a doubt.", "r²SCAN+rVV10": -0.74, "HSE06-D3(BJ)": -0.47, "rev-vdW-DF2": -0.69, "RPBE": 0.27, "ωB97M-V on a cluster": -0.43}], "agreement": {"margin": 0.03, "all methods but CCSD(T) on a cluster and RPBE and ωB97M-V on a cluster": {"on_each_member's_sign": {"agree": 2, "disagree": 0}, "on_each_pair's_order": {"agree": 0, "disagree": 0, "too_close_to_tell": 1}}, "all methods": {"on_each_member's_sign": {"agree": 0, "disagree": 2}, "on_each_pair's_order": {"agree": 0, "disagree": 1}}, "HSE06-D3(BJ) against r²SCAN+rVV10": {"on_each_member's_sign": {"agree": 2, "disagree": 0}, "on_each_pair's_order": {"agree": 0, "disagree": 0, "too_close_to_tell": 1}, "mean_difference": 0.23, "mean_absolute_difference_as_percent_of_the_mean_size": 30.7, "mean_absolute_difference_in_changes_between_members_as_percent_of_their_mean_size": null}, "rev-vdW-DF2 against r²SCAN+rVV10": {"on_each_member's_sign": {"agree": 2, "disagree": 0}, "on_each_pair's_order": {"agree": 0, "disagree": 0, "too_close_to_tell": 1}, "mean_difference": 0.075, "mean_absolute_difference_as_percent_of_the_mean_size": 10.0, "mean_absolute_difference_in_changes_between_members_as_percent_of_their_mean_size": null}, "RPBE against r²SCAN+rVV10": {"on_each_member's_sign": {"agree": 0, "disagree": 2}, "on_each_pair's_order": {"agree": 0, "disagree": 0, "too_close_to_tell": 1}, "mean_difference": 1.05, "mean_absolute_difference_as_percent_of_the_mean_size": 140.0, "mean_absolute_difference_in_changes_between_members_as_percent_of_their_mean_size": null}, "ωB97M-V on a cluster against r²SCAN+rVV10": {"on_each_member's_sign": {"agree": 2, "disagree": 0}, "on_each_pair's_order": {"agree": 0, "disagree": 0, "too_close_to_tell": 1}, "mean_difference": 0.25, "mean_absolute_difference_as_percent_of_the_mean_size": 33.3, "mean_absolute_difference_in_changes_between_members_as_percent_of_their_mean_size": null}}}, {"quantity": "the reaction energy, in eV", "methods_and_checks": ["Plane-wave PAW DFT on slabs in VASP 6.6.1, with no zero-point terms. A learned potential proposed the structures, r²SCAN+rVV10 converged them, and any other method is a single point on those. Where 17 saddles from the same search were set against experiments, mostly for small molecules on silicon and metals, r²SCAN+rVV10's energy from the gas was off by 0.38 eV on average (70% of their mean size), and too low in 16. Against seven measured activation energies of eliminations from silanes, halodisilanes and germanes in the gas, r²SCAN+rVV10 with zero-point terms was off by 0.18 eV on average (8%), and missed our mark on the changes between like reactions (0.28 eV off, or about 100% of their mean size). On those molecules ωB97M-V (7%) and CCSD(T) (5%) met our marks. The highest step of one atom's removal didn't predict the measured activation energies of eight whole etches of Si and SiO₂, and missed our mark. Three of those, all by halogens or their atoms, had a stage for which no path to a stable product was found, and the other five were off by 0.8 eV on average (about 80%). These checks, and any counts of repeated searches, are from calculations in our DFT code, another code. The quickest 26 of 28 steps that were searched afresh in both codes had the same sort of outcome, though in one a search found only a part of the path. Their r²SCAN+rVV10 barriers and other energies differed by a mean 0.018 eV (under 2%), and by at most 0.05 eV but for two reaction energies (0.13 and 0.28 eV), whose searches probably found different products. The other 2 weren't compared. RPBE has no dispersion term, so can put a state that dispersion binds, as it does a large adsorbed molecule, far too high. The methods' agreement is therefore also counted without it. A value “on a cluster” is a hybrid's on the slab, corrected to the named method on a cluster that is cut from it, and so isn't independent of that hybrid's."]}]}